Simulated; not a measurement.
{"formula": "KNO2", "space_group": "Cm", "property": "orbital make-up of the electronic states", "method": {"name": "r²SCAN, with Löwdin's projections of the states", "program": "our DFT code", "known_error": "In our tests on 61 crystals, our DFT code and VASP agreed within 0.05 eV on a centre and 1 point on a share nine times in ten, but another choice of orbitals often changes a share by 10 to 60% of itself, and typically moves a centre by 0.1 eV, or by 0.3 for an early metal's d and 0.7 for a metal's p."}, "notes": ["Our DFT code projects the states on free atoms' orbitals, made orthogonal by Löwdin's method, and our own script averages over energy, so counts and shares are approximate.", "A shell's centre is the mean energy of the middle 80% of its filled states, over all its element's atoms, and its marks are the means around their 10% and 90% points. Its count includes its share of the bonds, so a formally empty shell has one too.", "What a shell has below the lowest energy that is counted, as in the 2s bands of N, O and F, is left out, so its count can be short.", "Energies are from the valence-band top, and states are counted down to −12 eV, or −17 for K 3p. A shell may have gaps between its marks, so its centre is a mean and needn't be a level. Weight in a distant band can pull a mark far out, and the centre too.", "The shares of the highest filled and the lowest empty state are means over any states that are degenerate with them. Those within 0.3 eV can differ, since a flatter band nearby can outweigh that state.", "The rest of the states lies in shells that aren't named, such as most elements' outer s, or in no orbital, as between the atoms. Most metals' empty p shells aren't projected on, so their neighbours' counts and shares take in part of that weight.", "The remaining notes are on the crystal's structure and ground state.", "The gap in r²SCAN is typically 20 to 30% too narrow, by our tests."], "values": {"filled_shells": {"K 3p": {"electrons_per_atom": 6.0, "centre_eV": -12.15, "lower_mark_eV": -12.3, "upper_mark_eV": -11.9}, "N 2p": {"electrons_per_atom": 2.5, "centre_eV": -5.98, "lower_mark_eV": -6.9, "upper_mark_eV": -0.7}, "O 2p": {"electrons_per_atom": 4.5, "centre_eV": -3.68, "lower_mark_eV": -7.9, "upper_mark_eV": -0.5}}, "shares_within_0.3_eV_of_the_valence_band_top_percent": {"O 2p": 61, "N 2p": 21, "the rest": 18}, "shares_within_0.3_eV_of_the_conduction_band_bottom_percent": {"N 2p": 50, "O 2p": 46, "the rest": 5}, "shares_of_the_highest_filled_state_percent": {"O 2p": 61, "N 2p": 21, "the rest": 18}, "shares_of_the_lowest_empty_state_percent": {"N 2p": 50, "O 2p": 45, "the rest": 6}}, "structure": {"cell": {"a": 6.912, "b": 5.713, "c": 4.098, "beta": 116.6}, "sites": [["K", "2a", 0, 0, 0], ["N", "2a", 0.479, 0, 0.4173], ["O", "4b", 0.0757, 0.3143, 0.566]], "relaxed_in": "r²SCAN", "starting_structure": "a calculated one from the Materials Project"}, "ground_state": {"method": "r²SCAN", "program": "our DFT code", "energy_above_hull_meV_per_atom": 16, "magnetic_order": "none"}, "notes_on_the_results": {"notes": ["The highest energy at which K 3p holds most of the states is −12.03 eV, and the next band begins 1.50 eV above that."]}, "run_times": {"this_property": ["Our DFT code, r²SCAN single point with density of states (4 atoms, 252 k-points, 2,535-point k-mesh for the density of states): 10 s on 16 vCPUs (AMD EPYC)."]}}